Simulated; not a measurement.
{"formula": "CaCrAs2", "space_group": "R-3m", "property": "magnetic moments under pressure", "method": {"name": "r²SCAN, from cells of slightly less and more volume with the shape and atoms relaxed, at 0 K", "program": "dft", "known_error": "In our tests of r²SCAN on three strongly magnetic metals, the net moment's fall with pressure was within 12% of the measured one in two of them, but three times too small in YFe₂, and in 29 crystals whose d ln m/d ln V was 1 or more, another meta-GGA found no magnetic order in half, and typically differed by a factor of two in the rest."}, "notes": ["The remaining notes are on the crystal's structure and ground state.", "r²SCAN puts the magnetic metals Cr, Fe and Co too low in energy beside many of their compounds, so one that has been made can seem unstable, most of all where that element is among its competing phases.", "r²SCAN can give a metal moments that are too large, or that the real one lacks, and can choose the wrong order."], "caution": "The crystal's structure or ground state is in some doubt; see the notes after the results.", "structure": {"cell": {"a": 3.867, "c": 19.146}, "sites": [["Ca", "3a", 0, 0, 0], ["Cr", "3b", 0, 0, 0.5], ["As", "6c", 0, 0, 0.2328]], "relaxed_in": "r²SCAN", "starting_structure": "a calculated one from the Alexandria database"}, "values": {"log_moment_slope_with_log_volume": 0.85, "hydrostatic_bulk_modulus_GPa": 70.4}, "ground_state": {"method": "r²SCAN", "program": "dft", "energy_above_hull_meV_per_atom": 77, "magnetic_order": "antiferromagnetic", "kind_of_order_is_decided_in_this_method": false}, "notes_on_the_results": {"notes": ["With 2% less and more volume (steps of 0.02 in ln V), and the shape and atoms relaxed, in the same magnetic order, the pressure changes by +1.47 and −1.35 GPa, which is a bulk modulus of 70.4 GPa. Each 1% of volume changes a by 0.35% and c by 0.31%.", "The integral of the spin density's size, which is 0.98 μB per atom, changes by −1.69% when squeezed and by +1.71% when stretched, so d ln m/d ln V is 0.85.", "The remaining notes are on the crystal's structure and ground state.", "The magnetic order is undecided, since the lowest states are too close to rank with confidence."]}, "run_times": {"this_property": ["r²SCAN relaxation in a fixed cell, 7 runs (8 atoms, 675 k-points, spin-polarised): from 12 s (2 steps) to 23 s (3 steps) on 16 vCPUs (Intel Xeon), summing to 1.8 min."]}}